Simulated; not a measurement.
{"formula": "Pd2Si", "space_group": "P-62m", "property": "the elastic constants, and the bulk, shear and Young's moduli, in a hybrid", "method": {"name": "small strains in a hybrid, starting from the crystal as relaxed in PBE0", "program": "dft", "run_in": "PBE0", "as_run": ["The DFT code strained the relaxed crystal in PBE0. Its stresses are corrected for a coarse k-mesh by runs of r²SCAN. r²SCAN has next to no gap there, so that correction is rough. With unscreened exchange a metal's shear constants may be further off."], "in_general": "The crystal is strained slightly along each independent direction, in the hybrid that relaxed it and its own magnetic order. Each cell's atoms are relaxed on a coarse k-mesh, and r²SCAN's change of stress on a fine one corrects for that, except in a magnetic or correlated insulator, or where a strain nearly closes r²SCAN's gap. The moduli are Hill's means at 0 K. The DFT code relaxes the crystal and each strained cell's atoms, and gives the stresses. Our own scripts combine them and fit the constants."}, "caution": "Some of these results are doubtful; see the notes after them.", "values": {"bulk_modulus_in_GPa": 198, "shear_modulus_in_GPa": 52, "Young's_modulus_in_GPa": 143}, "structure": {"cell": {"a": 6.446, "c": 3.499}, "sites": [["Pd", "3f", 0.3938, 0, 0], ["Pd", "3g", 0.7353, 0, 0.5], ["Si", "1a", 0, 0, 0], ["Si", "2d", "1/3", "2/3", 0.5]], "relaxed_in": "PBE0", "starting_structure": "a measured one from the Crystallography Open Database"}, "notes_on_the_results": {"notes": ["The DFT code strained the relaxed crystal in PBE0. Its stresses are corrected for a coarse k-mesh by runs of r²SCAN. r²SCAN has next to no gap there, so that correction is rough. With unscreened exchange a metal's shear constants may be further off.", "Elastic constants in GPa (atoms relaxed under strains of about 2%, x along a and y in the plane of a and b): C₁₁ = 251, C₁₂ = 198, C₁₃ = 170, C₃₃ = 219, C₄₄ = 113.", "A polycrystal, by Hill's mean: bulk modulus 198 GPa, shear modulus 51.8 GPa, Young's modulus 143 GPa, Poisson's ratio 0.38. The crystal is so anisotropic that the mean is only a rough guide, since Reuss's and Voigt's bounds put the shear modulus between 40.7 and 62.8 GPa.", "With 200 k-points on the coarse mesh in place of 112, the bulk and shear moduli are 196 and 53.9 GPa, and single strains' stiffnesses move by up to 42%.", "Held at the hybrid's lattice and not its own, and with its atoms relaxed, r²SCAN gives a bulk modulus of 201 GPa and a shear modulus of 54.9 GPa."], "on_the_method": {"caveats": ["With 200 k-points on the coarse mesh in place of 112, the bulk and shear moduli are 196 and 53.9 GPa, and single strains' stiffnesses move by up to 42%."]}}, "run_times": {"this_calculation": ["r²SCAN relaxation in a fixed cell for the elastic constants, 5 runs (9 atoms, 1,377 k-points): from 29 s (3 steps) to 1.7 min (5 steps) on 16 vCPUs, summing to 5.5 min.", "PBE0 relaxation in a fixed cell for the elastic constants, 4 runs (9 atoms, 112 k-points): from 50 s (2 steps) to 4.2 min (4 steps) on 16 vCPUs, summing to 9.9 min.", "r²SCAN single point for the elastic constants, 10 runs (9 atoms): from 6 s (112 k-points) to 23 s (1,377 k-points) on 4 vCPUs, summing to 2.3 min.", "r²SCAN single point for the elastic constants, 2 runs (9 atoms, 1,377 k-points): 20 to 32 s each on 16 vCPUs (AMD EPYC).", "PBE0 single point for the elastic constants, 4 runs (9 atoms, 200 k-points): 30 s to 2.5 min each on 16 vCPUs (AMD EPYC), summing to 5.6 min.", "Together these used 6.0 vCPU-hours."]}}